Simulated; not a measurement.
{"formula": "HgBiAs", "space_group": "R3m", "property": "electric field gradients and quadrupole couplings", "method": {"name": "r²SCAN+rVV10", "program": "dft", "known_error": "These runs use's own PAW data, which differ from the ground state's."}, "notes": ["Spin–orbit coupling is left out, which can move the gradients at and beside Hg and Bi. In our tests it moved some heavy elements' by next to nothing, and Bi's in Bi₂Se₃ by over half.", "We haven't compared a gradient at Hg with measurement, so the known error doesn't cover it."], "caution": "Some of these results are doubtful; see the notes after them.", "structure": {"cell": {"a": 4.018, "c": 18.947}, "sites": [["Hg", "3a", 0, 0, 0], ["Bi", "3a", 0, 0, 0.4704], ["As", "3a", 0, 0, 0.2185]], "relaxed_in": "r²SCAN+rVV10", "starting_structure": "a calculated one from the Alexandria database"}, "values": {"sites": {"Hg": {"Vzz_1e21_V_per_m2": -5.58, "asymmetry": 0.0, "isotope": "201Hg", "quadrupole_coupling_size_MHz": 52.2, "highest_NQR_line_MHz": 26.1}, "Bi": {"Vzz_1e21_V_per_m2": -12.2, "asymmetry": 0.0, "Vzz_axis": "along c", "isotope": "209Bi", "quadrupole_coupling_size_MHz": 124, "highest_NQR_line_MHz": 20.7}, "As": {"Vzz_1e21_V_per_m2": -0.73, "asymmetry": 0.0, "isotope": "75As", "quadrupole_coupling_size_MHz": 5.49, "highest_NQR_line_MHz": 2.75}}}, "ground_state": {"method": "r²SCAN+rVV10", "program": "dft", "energy_above_hull_meV_per_atom": 104, "magnetic_order": "none"}, "notes_on_the_results": {"notes": ["The gradients are for atoms at rest. Vzz is the tensor's principal value of largest size. A coupling is the size of eQVzz/h, for the isotope's tabulated quadrupole moment Q (Stone, IAEA, INDC(NDS)-0833, 2021, and for Bi arXiv:2503.19488).", "By Löwdin's projections in the DFT code, Bi's p orbital along the axis of Vzz holds 1.08 electrons, and the two across it 0.94 each on average. These counts move charge from anions to cations, so they compare only between sites with like neighbours, and to about 0.03 electron. In our tests an imbalance of under 0.2 electron followed the gradient poorly.", "At Hg and As, a coarser mesh of k-points may change the gradient by up to a quarter, or by 0.04 × 10²¹ V/m² where it is small."]}, "run_times": {"this_property": ["r²SCAN+rVV10 single point with electric field gradients (3 atoms, 12,544 k-points): 3.7 min on 4 vCPUs (Intel Xeon).", "r²SCAN+rVV10 single point with electric field gradients on a coarser k-mesh as a check (3 atoms, 5,324 k-points): 98 s on 4 vCPUs (Intel Xeon).", "r²SCAN+rVV10 single point (3 atoms, 2,704 k-points): 32 s on 4 vCPUs (AMD EPYC).", "Together these used 24 vCPU-minutes."]}}